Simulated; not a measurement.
{"formula": "ZrCo5P2", "space_group": "Immm", "property": "Bader charges", "method": {"name": "r²SCAN, with Bader's analysis of the density", "program": "our DFT code", "known_error": "In our tests on over 100 crystals, our DFT code's and VASP's mean charges of an element differed by 0.01 e in the median, and by about 0.3 e at most, in perchlorates, where our DFT code's match a calculation with all the electrons."}, "notes": ["A Bader charge is not an oxidation state: in a salt it's usually smaller, and in an alloy it also counts how the atoms share the space.", "Our own script averages the atoms' charges, and gives any maximum of the density on a bond between two like atoms of a non-metal or metalloid to those atoms.", "Electrons between the atoms, as in an electride, count as an atom's unless the density has a maximum there.", "The remaining notes are on the crystal's structure and ground state.", "r²SCAN puts the magnetic metals Cr, Fe and Co too low in energy beside many of their compounds, so one that has been made can seem unstable, most of all where that element is among its competing phases.", "r²SCAN can give a metal moments that are too large, or that the real one lacks, and can choose the wrong order."], "values": {"mean_charges_e": {"Zr": 1.77, "Co": -0.08, "P": -0.68}, "mean_basin_volumes_Å3": {"Zr": 13.0, "Co": 10.9, "P": 13.1}}, "structure": {"cell": {"a": 3.488, "b": 6.292, "c": 8.56}, "sites": [["Zr", "2a", 0, 0, 0], ["Co", "2d", 0.5, 0, 0.5], ["Co", "8l", 0, 0.1933, 0.3533], ["P", "4j", 0.5, 0, 0.2508]], "relaxed_in": "r²SCAN", "starting_structure": "a calculated one from the Alexandria database"}, "ground_state": {"method": "r²SCAN", "program": "our DFT code", "energy_above_hull_meV_per_atom": 146, "magnetic_order": "antiferromagnetic"}, "run_times": {"this_property": ["Our DFT code, r²SCAN single point with Bader charges (16 atoms, 540 k-points, spin-polarised): 99 s on 16 vCPUs (AMD EPYC)."]}}